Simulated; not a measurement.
{"formula": "Sr2In5Sn4", "space_group": "C2/m", "property": "Mössbauer parameters", "of": {"nucleus": "119Sn"}, "method": {"name": "r²SCAN", "program": "dft", "known_error": "In our tests its isomer shifts missed 27 measured ones by 0.12 mm/s on average, and its splittings were typically a quarter off, and too large for tin(II)."}, "notes": ["The parameters are for atoms at rest. Velocities are for the γ ray of 23.87 keV. The splitting has the sign of eQVzz, for the excited level's tabulated quadrupole moment Q of −132 mb (Stone, IAEA, INDC(NDS)-0833, 2021). A site's number counts its element's sites in the structure's order.", "The isomer shift is against CaSnO₃ or SnO₂, from the density at the nucleus by a straight line that is fitted to the measured shifts of 27 sites. How well it ranks similar crystals hasn't been tested.", "Spin–orbit coupling is left out, which can move the gradients at and beside In and Sn. In our tests it moved some heavy elements' by next to nothing, and Bi's in Bi₂Se₃ by over half.", "Where the asymmetry is near 1, the signs and Vzz's axis say little.", "The remaining notes are on the crystal's structure and ground state.", "r²SCAN puts grey tin, the reference for Sn, about 0.1 eV per atom too far below white tin, the metal (against the real difference in Mehl et al., arXiv:2010.07168). So a metal's formation energy can be about 0.1 eV too high for each Sn atom, as our fit to measured intermetallics also finds, with a wide scatter. That changes its energy above the hull only where elemental Sn is a competing phase."], "values": {"sites": {"Sn1": {"isomer_shift_mm_per_s": 2.34, "quadrupole_splitting_mm_per_s": 1.35, "Vzz_1e21_V_per_m2": -15.6, "asymmetry": 0.51, "Vzz_axis": "along b"}, "Sn2": {"isomer_shift_mm_per_s": 2.32, "quadrupole_splitting_mm_per_s": -0.74, "Vzz_1e21_V_per_m2": 7.99, "asymmetry": 0.89, "Vzz_axis": "towards a neighbouring Sn"}}, "mean_isomer_shift_mm_per_s": 2.33}, "structure": {"cell": {"a": 12.931, "b": 6.351, "c": 8.496, "beta": 111.71}, "sites": [["Sr", "4i", 0.1942, 0, 0.8082], ["In", "2a", 0, 0, 0], ["In", "8j", 0.0891, 0.2464, 0.4138], ["Sn", "4i", 0.2481, 0, 0.2854], ["Sn", "4i", 0.4449, 0, 0.1258]], "relaxed_in": "r²SCAN", "starting_structure": "a calculated one from the Alexandria database"}, "ground_state": {"method": "r²SCAN", "program": "dft", "energy_above_hull_meV_per_atom": 77, "magnetic_order": "none"}, "notes_on_the_results": {"notes": ["By Löwdin's projections, Sn1's valence shell holds 1.41 s and 2.67 p electrons, of which the p orbital along the axis of Vzz holds 1.03 electrons, and the two across it 0.82 each on average; Sn2's valence shell holds 1.42 s and 2.64 p electrons, of which the p orbital along the axis of Vzz holds 0.80 electrons, and the two across it 0.92 each on average. These counts move charge from anions to cations, so they compare only between sites with like neighbours, and to about 0.03 electron. In our tests such counts followed large changes of a gradient, but not always those of about 10%. In a few test crystals an s electron was worth about +3.6 mm/s of shift, and a p electron −0.4."]}, "run_times": {"this_property": ["r²SCAN single point with electric field gradients, 2 runs (11 atoms): 14 s (288 k-points) and 24 s (576 k-points) on 16 vCPUs (AMD EPYC).", "r²SCAN single point (11 atoms, 288 k-points): 22 s on 16 vCPUs (AMD EPYC).", "Together these used 16 vCPU-minutes."]}}